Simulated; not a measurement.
{"formula": "Rb2UI4Cl2", "space_group": "C2/m", "property": "relaxed structure and formation energy", "method": {"name": "r²SCAN+U (U = 1 eV on uranium)", "program": "dft", "known_error": "On oxides and halides of Ce and uranium in our tests, it missed measured formation enthalpies by 0.04 eV per atom on average."}, "notes": ["A learned potential took the relaxation's first steps, and DFT finished it. No distortion of lower symmetry was looked for, except any that an order of spins or orbitals brings, so the crystal may be unstable against one.", "The values with spin–orbit coupling rest on a further run, with no atom moved and the spins started along c. All the others leave it out.", "The hull is built from a list of measured and predicted phases of these elements, in the same method. Most of those were relaxed by a learned potential and then loosely by DFT, which in a few left the potential's cell as it was.", "The energies of the metals with a U, and of O₂, F₂ and Cl₂, each have a shift that is fitted to measured formation enthalpies.", "The formation energy is relative to bcc Rb, uranium's fitted energy, solid I₂ and Cl₂'s fitted energy.", "Our list of phases has no other structure of this formula, so none was compared.", "The moments on uranium are the spins alone, without the orbital moment, which opposes the spin and is usually as large or larger. The real moments on uranium, and their order, may be quite different, or they may vanish.", "Uranium has no stable isotope, so this crystal is radioactive.", "The formation energy isn't corrected for spin–orbit coupling.", "In our tests on UO₂, CeO₂ and CeF₃, the gap in r²SCAN+U was about 1 to 3 eV too narrow (against the measured gaps in Chen and Kaltsoyannis, J. Phys. Chem. C 126, 11426, 2022; Lukens et al., Chemical Science, 2023; and Itoh et al., Journal of Luminescence, 2009).", "With spin–orbit coupling a gap in r²SCAN+U is usually too narrow, so it needn't be nearer the real one than the gap without.", "r²SCAN+U can choose the wrong magnetic order, or give one to a crystal that really has none."], "caution": "Some of these results are doubtful; see the notes after them.", "values": {"formation_energy_eV_per_atom": -1.684, "energy_above_hull_meV_per_atom": 13, "band_gap_eV": 1.47, "gap_is_direct": false, "least_direct_gap_eV": 1.54, "density_g_per_cm3": 4.41, "volume_Å3_per_atom": 41.29, "magnetic_order": "ferromagnetic", "kind_of_order_is_decided_in_this_method": false, "net_moment_μB_per_formula_unit": 2.0, "band_gap_with_spin_orbit_eV": 1.24, "dimensions_of_bonding": 3, "is_polar": false, "nearest_neighbours_Å": {"U–Cl": 2.57, "U–I": 3.05, "Rb–Cl": 3.48}, "neighbours": {"Rb": "1 Cl at 3.48 Å and 8 I at 3.90 to 4.06 Å", "U": "2 Cl at 2.57 Å (180° apart) and 4 I at 3.05 Å [UCl₂I₄ octahedron]", "I": "1 U at 3.05 Å and 4 Rb at 3.90 to 4.06 Å", "Cl": "1 U at 2.57 Å and 1 Rb at 3.48 Å"}, "lowest_mixture_of_other_formulas": [{"formula": "Rb2UI6", "space_group": "P2_1/c", "share_of_atoms": 0.667, "formation_energy_eV_per_atom": -1.43, "structure_is_from": "Alexandria"}, {"formula": "Rb2UCl6", "space_group": "P-3m1", "share_of_atoms": 0.333, "formation_energy_eV_per_atom": -2.231, "structure_is_by_analogy": true}], "energy_above_that_mixture_meV_per_atom": 13}, "structure": {"cell": {"a": 13.318, "b": 8.478, "c": 6.657, "beta": 98.55}, "sites": [["Rb", "4i", 0.3408, 0, 0.7104], ["U", "2a", 0, 0, 0], ["I", "8j", 0.1053, 0.2566, 0.7872], ["Cl", "4i", 0.1492, 0, 0.2943]], "relaxed_in": "r²SCAN+U (U = 1 eV on uranium)", "before_relaxation": {"source": "a calculated one from the Alexandria database", "space_group": "C2/m", "cell": {"a": 13.498, "b": 8.561, "c": 6.823, "beta": 99.39}, "sites": [["Rb", "4i", 0.3377, 0, 0.7175], ["U", "2a", 0, 0, 0], ["I", "8j", 0.1014, 0.255, 0.7924], ["Cl", "4i", 0.1489, 0, 0.2888]]}}, "notes_on_the_results": {"notes": ["Another state ties with parallel spins, which are shown by convention.", "The lowest orders that were compared lie within 1 meV per magnetic atom of each other, so in this method the crystal would order only below about 10 K, if at all, unless other pairs of spins couple more strongly.", "The magnetic order is undecided, since the lowest states are too close to rank with confidence.", "The gap depends on the order: in r²SCAN+U and on the same k-points, another state, with opposed spins and no net moment, has a gap that is 0.15 eV wider.", "Occupations of the f shells' natural orbitals, out of 1 for each spin, with U = 1 eV on uranium: U, majority 1.00 × 2, 0.18, 0.14, 0.09, 0.04 × 2 and minority 0.10, 0.08 × 2, 0.04, 0.03, 0.02, 0.00. These 5f orbitals are found without spin–orbit coupling, which would mix them, so the real states are combinations of them.", "The electrons with a U may settle in several states, and this is the lowest that a search found in this cell.", "The band gap is indirect, from the zone-boundary point k = (0, 0, 0.5) to the zone-boundary point k = (1, 0, 0). Both edges of the gap belong to the majority spin. The least direct gap within one spin lies at the zone-boundary point k = (0, 0, 0.5). Here k is in the reciprocal axes of the conventional cell."]}, "run_times": {"relaxation_and_ground_state": ["The learned potential PET-OMat, first guess at the structure, which DFT may not use (9 atoms): 11 s on 4 vCPUs (AMD EPYC).", "r²SCAN+U single point, 13 runs: from 26 s (9 atoms, 24 k-points, light settings) to 2.7 min (9 atoms, 30 k-points, spin-polarised) on 4 vCPUs (Intel Xeon), summing to 14 min.", "r²SCAN+U single point, 2 runs (18 atoms, 18 k-points, spin-polarised, light settings): 24 to 45 s each on 16 vCPUs (Intel Xeon).", "r²SCAN+U search for the lowest filling of the orbitals, 2 runs (9 atoms, 9 k-points, spin-polarised, light settings): 41 s to 1.9 min each on 4 vCPUs (Intel Xeon).", "r²SCAN+U relaxation, 4 runs (spin-polarised): from 2.0 min (9 atoms, 144 k-points, 2 steps) to 7.5 min (18 atoms, 72 k-points, 2 steps) on 16 vCPUs (Intel Xeon), summing to 15 min.", "r²SCAN+U single point with band energies, 3 runs (9 atoms, 144 k-points, spin-polarised): from 69 s (bands at 15 k-points) to 92 s (bands at 76 k-points) on 16 vCPUs (Intel Xeon), summing to 4.0 min.", "r²SCAN+U single point with band energies (9 atoms, 24 k-points, bands at 15 k-points, spin-polarised): 85 s on 4 vCPUs (Intel Xeon).", "r²SCAN+U+SOC single point with band energies, 2 runs (9 atoms, 24 k-points): 4.0 min (bands at 15 k-points) and 4.0 min (with a search for the band edges over many further k-points) on 16 vCPUs.", "Together these used 8.7 vCPU-hours."]}}